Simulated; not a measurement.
{"material": "amorphous Sb₁₇Ga₇Se₇₆", "family": "selector and phase-change alloys", "design": {"base": "Se", "second": "Sb", "second_percent": 17, "third": "Ga", "third_percent": 7, "fourth": null, "fourth_percent": 0}, "nominal_atomic_percent": {"Ga": 7.0, "Sb": 17.0, "Se": 76.0}, "method": "One cell of this glass. A learned potential (a NEP) made a melt of about 100 atoms at 1400 K. The DFT code then cooled it on r²SCAN+rVV10's own forces, from 1200 to 300 K at 14 K/ps under 0.3 GPa, at Γ, with large-core PAW datasets, a cutoff of 300 eV, a smearing of 0.15 eV, steps of 10 fs and a loose convergence of the electrons. It then relaxed the atoms and the volume at 0 K, with its usual datasets. One cell's values scatter about the glass's. The load was chosen to bring six trial glasses near their measured densities when a learned potential cooled them. So fast a quench leaves more disorder than a real glass has, and the composition may really crystallise or unmix. The DFT code calculated the cells in r²SCAN+rVV10 at Γ, without spin. A cell counts as relaxed if no force is over 0.15 eV/Å. A learned potential proposes how the ions follow a strain or a field, and directions in which it slides are pinned. That can leave one cell's modulus a fifth too high. The moduli are Voigt's averages, an upper bound. Neighbours are counted within 0.4 Å of the sum of their covalent radii but not across four-membered rings, and their means are over the atoms. The mean bond length averages each kind of bond's median. The formation energy is from the elements' crystals, in the same build and at the same cutoff but on their own k-meshes, with no correction. The electrons' responses are plain r²SCAN's. ε∞ and the Born charges are by perturbation theory, on a shifted 2×2×2 mesh. The spectrum is the DFT code's, of independent electrons on a 2×2×2 mesh, with the empty bands raised by HSE06's shift. Tauc's line is fitted where α is 100,000 to 400,000 per cm. The index is at 1550 nm, from that spectrum alone. The index leaves out the defects' absorption, below the Tauc gap or under 0.25 eV in r²SCAN. From that cut up to the foot of the range of Tauc's fit, or to 0.2 eV above the cut if that is higher, ε₂ is capped by a curve of Tauc's form, (1 − cut/E)², which is scaled to meet the spectrum there, so that ε₂ falls to zero with no step. That shape is a choice. The cut, and the share of ε₂ that the cap keeps, are the whole glass's. A nearly gapless cell's index can be a fifth from the others'. In plain r²SCAN this cell's gap is 1.05 eV at Γ, but 0.98 eV on the spectrum's mesh, so a gap at Γ overstates its band gap.", "check_against_measurements": "None of these values has been checked against measurements.", "atoms_in_the_cell": {"Ga": 7, "Sb": 17, "Se": 76}, "density_g_per_cm3": 4.825, "youngs_modulus_gpa": null, "mean_coordination": 2.44, "mean_bond_length_angstrom": 2.497, "formation_energy_ev_per_atom": -0.14, "static_dielectric_constant": 16.151, "refractive_index": 2.963, "tauc_gap_ev": 1.479, "bulk_modulus_gpa": null, "shear_modulus_gpa": null, "electronic_dielectric_constant": 9.068, "hse06_gap_between_levels_at_gamma_ev": 1.529, "failures": [], "structure_relaxed_by_dft": {"cubic_cell_side_angstrom": 14.335, "positions_angstrom": {"Ga": [[7.841, 2.78, 3.718], [12.688, 7.92, 3.48], [9.663, 6.681, 1.009], [13.93, 4.428, 7.266], [7.543, 0.794, 0.26], [7.473, 6.648, 3.78], [5.108, 0.612, 9.13]], "Sb": [[7.681, 2.601, 10.055], [14.269, 12.356, 4.197], [4.666, 3.617, 4.381], [9.88, 13.639, 2.904], [7.504, 12.447, 9.195], [3.538, 8.79, 0.57], [12.64, 5.15, 10.752], [11.015, 1.663, 13.403], [8.274, 10.872, 5.46], [4.829, 12.404, 13.448], [3.022, 9.645, 11.083], [2.47, 3.353, 10.301], [3.378, 10.307, 5.242], [4.27, 6.399, 6.381], [1.064, 5.44, 3.936], [1.879, 13.947, 8.906], [13.497, 10.246, 13.539]], "Se": [[10.933, 14.289, 9.767], [4.001, 1.243, 14.01], [0.372, 2.021, 0.496], [0.69, 12.299, 14.01], [8.428, 12.34, 12.914], [3.25, 7.286, 9.886], [11.048, 4.572, 8.636], [1.11, 1.265, 10.816], [1.559, 4.005, 5.998], [1.929, 13.975, 4.556], [13.172, 3.357, 13.6], [7.295, 12.704, 0.714], [9.177, 1.685, 1.944], [13.983, 8.492, 8.914], [9.852, 3.942, 12.723], [5.501, 10.398, 3.619], [1.42, 10.319, 3.549], [10.191, 10.365, 11.179], [6.551, 4.648, 2.796], [12.566, 6.336, 6.744], [2.304, 12.399, 12.285], [12.639, 1.997, 3.662], [0.591, 10.295, 10.083], [4.042, 5.585, 12.583], [5.312, 2.098, 11.007], [11.797, 11.936, 12.141], [12.653, 12.694, 10.012], [11.182, 9.926, 7.652], [11.404, 9.784, 4.166], [10.589, 10.197, 1.97], [14.058, 11.754, 6.734], [4.414, 6.278, 0.417], [3.174, 8.362, 7.723], [14.216, 7.45, 5.352], [13.94, 13.961, 7.539], [6.024, 1.455, 4.508], [1.789, 8.456, 13.022], [9.72, 5.86, 4.693], [9.393, 8.429, 7.447], [4.975, 12.674, 9.941], [7.995, 13.359, 4.647], [7.031, 3.991, 7.879], [1.977, 4.319, 12.702], [3.358, 12.802, 6.016], [9.58, 3.59, 5.198], [3.144, 0.862, 1.872], [12.399, 7.761, 10.521], [11.907, 1.721, 10.971], [10.112, 11.974, 6.998], [12.261, 2.787, 7.663], [3.445, 12.297, 1.377], [11.353, 5.897, 2.775], [8.184, 8.585, 9.481], [12.204, 11.662, 1.072], [5.367, 9.774, 13.373], [9.031, 6.702, 10.614], [11.215, 7.526, 13.715], [8.075, 8.13, 2.04], [8.476, 4.772, 0.109], [11.482, 0.309, 4.791], [7.388, 0.593, 8.148], [13.458, 0.607, 1.841], [6.411, 7.71, 5.631], [14.195, 8.141, 1.609], [5.204, 12.635, 2.923], [3.296, 6.8, 3.96], [2.946, 3.218, 2.483], [5.744, 5.521, 9.161], [0.511, 5.119, 9.418], [13.075, 6.409, 0.36], [8.874, 9.761, 12.989], [6.377, 11.266, 7.186], [5.892, 2.476, 0.267], [3.341, 1.386, 7.695], [8.548, 0.608, 12.428], [6.974, 5.601, 11.171]]}}, "notes_on_the_results": {"why_null": "Values of youngs_modulus_gpa, bulk_modulus_gpa and shear_modulus_gpa that aren't known to be sound are left out."}, "run_times": ["melt and quench on a learned NEP in LAMMPS, and an anneal on PET-MAD-S 1.6, of which only 4 hot melts are used here, 6 runs (100 atoms): 1,101 to 1,150 s each on 4 vCPUs (AMD EPYC).", "r²SCAN+rVV10 dynamics in the DFT code, for one of a quench's four stages, 16 runs (100 atoms): 195 to 269 s each on one H100.", "r²SCAN+rVV10 relaxation, 4 runs (100 atoms): 96 to 109 s each on 8 vCPUs (AMD EPYC).", "r²SCAN optical spectrum and HSE06 levels in the DFT code, 4 runs (100 atoms): 141 to 457 s each on 16 vCPUs (AMD EPYC, Intel Xeon).", "r²SCAN+rVV10 elastic constants in the DFT code, with the ions' moves proposed by the learned potential PET-MAD-S 1.6, 4 runs (100 atoms): 161 to 274 s each on 16 vCPUs (AMD EPYC).", "r²SCAN response to a field in the DFT code, 4 runs (100 atoms): 21 to 23 s each on one H100.", "r²SCAN+rVV10 force constants in the DFT code, along moves proposed by the learned potential PET-MAD-S 1.6, 4 runs (100 atoms): 117 to 210 s each on 16 vCPUs (AMD EPYC, Intel Xeon)."]}